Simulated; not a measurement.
{"formula": "RbBe2F5", "space_group": "C2", "property": "spontaneous polarisation and its reversal", "method": {"name": "r²SCAN, by the Berry phase along a path from a relaxed non-polar structure, at 0 K", "program": "The DFT code, with our own scripts for that structure, the path, the branch and the barrier", "known_error": "In our tests on 22 ferroelectric phases, the polarisation at 0 K was typically 28% from the one measured at finite temperature and usually too high, by half or more in all five with barriers under 5 meV per atom. At worst it was 6.6 times the measured one in SrBi₂Ta₂O₉ and 3.5 times in Sn₂P₂S₆, or 1.9 and 2.3 times other published values, which we took up only after seeing those misses. No measurement tests the barrier or the field."}, "notes": ["The polarisation is the change from the reference, a non-polar structure halfway to the reversed crystal, on the one branch that the Berry phase follows over 7 points of a path from there to the crystal, which are interpolated and not relaxed. It is the charge that this route carries, and one that moves other atoms, or turns whole molecules, can give another size or the opposite sign.", "The reference was relaxed with its symmetry held, and is given with its own axes, origin and order of sites.", "The shifts of the crystal's sites run from the reference to the crystal, and are measured from the mean of the F atoms.", "The reference is the top of the path. Another route could be easier.", "Of four far references that were found, DFT was given only the two that a learned potential, PET-OMat, chose after relaxing each itself. No value here is the potential's.", "References were sought only in the crystal's primitive cell. An antipolar order that needs a larger cell wasn't tried, and could lie far lower, even below the crystal.", "The remaining notes are on the crystal's structure and ground state.", "The gap of a halide in r²SCAN is typically 25 to 35% too narrow, by our tests."], "caution": "Some of these results are doubtful; see the notes after them.", "values": {"spontaneous_polarisation_μC_per_cm2": 0.7, "switching_barrier_upper_bound_meV_per_atom": 35.9, "polar_well_depth_upper_bound_meV_per_atom": 35.9, "ideal_switching_field_upper_bound_MV_per_cm": null, "its_components_along_the_axes_μC_per_cm2": {"b": -0.7}, "quanta_between_branches_μC_per_cm2": {"b": 63.8}, "shifts_along_the_polarisation_Å": {"Rb": 0.31, "Be": -0.06, "F1": -0.75, "F2": 0.4, "F3": -0.03}, "reference_band_gap_eV": 7.38, "reference_energy_above_the_crystal_meV_per_atom": 35.9, "reference_structure": {"space_group": "P-3m1", "cell": {"a": 4.979, "c": 5.789}, "sites": [["Rb", "1a", 0, 0, 0], ["Be", "2d", "1/3", "2/3", 0.3973], ["F", "2d", "1/3", "2/3", 0.1404], ["F", "3f", 0.5, 0, 0.5]]}}, "structure": {"cell": {"a": 8.184, "b": 4.474, "c": 6.157, "beta": 94.76}, "sites": [["Rb", "2a", 0, 0, 0], ["Be", "4c", 0.1657, 0.5839, 0.5885], ["F", "2b", 0, 0.7378, 0.5], ["F", "4c", 0.1622, 0.4804, 0.8179], ["F", "4c", 0.1967, 0.3265, 0.4248]], "relaxed_in": "r²SCAN", "starting_structure": "a calculated one from the Materials Project"}, "ground_state": {"method": "r²SCAN", "program": "dft", "energy_above_hull_meV_per_atom": 0, "magnetic_order": "none"}, "notes_on_the_results": {"notes": ["Those differ slightly, which adds to the error of any difference between the runs, and can by itself fail a check.", "No switching field is given, since the polarisation is under 1 μC/cm².", "The path has a gap at every point that was calculated.", "Another reference, in space group P-1, lies 56.9 meV per atom above the crystal. Its unrelaxed path's barrier is 141 meV per atom. By that route the polarisation would be 15.2 μC/cm² along +b, since other atoms end in other places, and so more or less charge is carried across the crystal.", "The search went on to far references, which take a large shear, or a shift of over 1.2 Å for some atom or 0.56 Å as a root mean square. Their paths' values are printed only for comparison, since a real crystal may well not switch by so long a route.", "A far one, in space group I-42m, lies 242 meV per atom above the crystal. Its unrelaxed path's barrier is 242 meV per atom, and it carries 32.6 μC/cm².", "A far one, in space group C222, lies 261 meV per atom above the crystal. Its unrelaxed path's barrier is 261 meV per atom, and it carries 31.2 μC/cm².", "The remaining notes are on the crystal's structure and ground state.", "The crystal's relaxation began in space group P1 with 8 atoms in the primitive cell, and ended within 0.03 Å of the higher symmetry of space group C2."]}, "run_times": {"this_property": ["r²SCAN relaxation, 4 runs (8 atoms): from 6 s (288 k-points, 2 steps) to 11 s (90 k-points, 10 steps) on 16 vCPUs (AMD EPYC), summing to 33 s.", "r²SCAN relaxation, 6 runs (8 atoms): from 9 s (96 k-points, 4 steps) to 17 s (75 k-points, 8 steps) on 4 vCPUs (AMD EPYC), summing to 82 s.", "r²SCAN single point (8 atoms, 320 k-points): 14 s on 4 vCPUs (AMD EPYC).", "r²SCAN single point with band energies, 7 runs (8 atoms): from 6 s (72 k-points, bands at 8 k-points) to 15 s (72 k-points, bands at 95 k-points) on 4 vCPUs (AMD EPYC), summing to 68 s.", "r²SCAN single point with band energies (8 atoms, 80 k-points, bands at 292 k-points): 7 s on 16 vCPUs (AMD EPYC).", "r²SCAN single point with Berry-phase polarisation (8 atoms, 180 k-points): 13 s on 4 vCPUs (AMD EPYC).", "r²SCAN single point with Berry-phase polarisation, 32 runs (8 atoms): from 9 s (144 k-points) to 16 s (6×6×6 k-mesh) on 4 vCPUs (AMD EPYC), summing to 6.2 min.", "The learned potential PET-OMat, screening of polarisation-switching paths (8 atoms, 4 paths): 23 s on 4 vCPUs (AMD EPYC).", "Together these used 49 vCPU-minutes."]}}